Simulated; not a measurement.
{"formula": "YNiGa2Al2", "space_group": "Cmcm", "property": "orbital make-up of the electronic states", "method": {"name": "r²SCAN, with Löwdin's projections of the states", "program": "our DFT code", "known_error": "In our tests on 61 crystals, our DFT code and VASP agreed within 0.05 eV on a centre and 1 point on a share nine times in ten, but another choice of orbitals often changes a share by 10 to 60% of itself, and typically moves a centre by 0.1 eV, or by 0.3 for an early metal's d and 0.7 for a metal's p."}, "notes": ["Our DFT code projects the states on free atoms' orbitals, made orthogonal by Löwdin's method, and our own script averages over energy, so counts and shares are approximate.", "A shell's centre is the mean energy of the middle 80% of its filled states, over all its element's atoms, and its marks are the means around their 10% and 90% points. Its count includes its share of the bonds, so a formally empty shell has one too.", "Energies are from the Fermi level, and states are counted down to −12 eV, or −17 for Y 4d, Ga 4s, Ga 4p and Al 3p. A shell may have gaps between its marks, so its centre is a mean and needn't be a level. Weight in a distant band can pull a mark far out, and the centre too.", "Densities of states are of both spins, and are converged to about 5%, except beside narrow peaks and in dips. Those at the Fermi level are averaged over about 0.1 eV, so beside a steep edge they take in its tail.", "The rest of the states lies in shells that aren't named, such as most elements' outer s, or in no orbital, as between the atoms. Most metals' empty p shells aren't projected on, so their neighbours' counts and shares take in part of that weight.", "The d shell of Y is wide enough to take in part of the neighbours' states, so its weight in the filled states and at the Fermi level can be too high."], "values": {"filled_shells": {"Y 4d": {"electrons_per_atom": 2.3, "centre_eV": -2.59, "lower_mark_eV": -6.6, "upper_mark_eV": -0.5}, "Ni 3d": {"electrons_per_atom": 8.9, "centre_eV": -2.58, "lower_mark_eV": -3.8, "upper_mark_eV": -1.5}, "Ga 4s": {"electrons_per_atom": 1.1, "centre_eV": -6.21, "lower_mark_eV": -9.6, "upper_mark_eV": -2.1}, "Ga 4p": {"electrons_per_atom": 2.1, "centre_eV": -3.4, "lower_mark_eV": -8.0, "upper_mark_eV": -0.7}, "Al 3p": {"electrons_per_atom": 2.2, "centre_eV": -3.7, "lower_mark_eV": -7.9, "upper_mark_eV": -1.0}}, "states_at_the_fermi_level_per_eV_per_atom": 0.31, "mean_states_per_eV_per_atom_in_ranges_from_the_fermi_level": {"−1.5 to 0 eV": 0.43, "−0.3 to 0 eV": 0.34, "0 to 0.3 eV": 0.26, "0 to 1.5 eV": 0.32}, "shares_at_the_fermi_level_percent": {"Ga 4p": 27, "Y 4d": 26, "Al 3p": 18, "Ni 3d": 14, "Ga 4s": 6, "the rest": 8}, "states_at_the_fermi_level_per_eV_per_atom_of_its_element": {"Y 4d": 0.49, "Ni 3d": 0.26, "Ga 4s": 0.056, "Ga 4p": 0.26, "Al 3p": 0.17}}, "structure": {"cell": {"a": 4.02, "b": 15.195, "c": 6.664}, "sites": [["Y", "4c", 0, 0.385, 0.25], ["Ni", "4c", 0, 0.7271, 0.25], ["Ga", "4a", 0, 0, 0], ["Ga", "4c", 0, 0.5755, 0.25], ["Al", "8f", 0, 0.1901, 0.0541]], "relaxed_in": "r²SCAN", "starting_structure": "a calculated one from the Open Quantum Materials Database"}, "ground_state": {"method": "r²SCAN", "program": "our DFT code", "energy_above_hull_meV_per_atom": 50, "magnetic_order": "none"}, "notes_on_the_results": {"notes": ["Within 1.5 eV of the Fermi level the density of states, per eV and atom and averaged over about 0.1 eV, is highest (0.75) at the lower end of that range. Within 1.5 eV of the Fermi level it is lowest (0.19) at +0.40 eV."]}, "run_times": {"this_property": ["Our DFT code, r²SCAN single point with density of states (12 atoms, 486 k-points, 2,890-point k-mesh for the density of states): 74 s on 16 vCPUs (AMD EPYC)."]}}